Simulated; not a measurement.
{"formula": "SrLaCuRuO6", "space_group": "Pc", "property": "band gap", "method": {"name": "HSE06, without phonons or spin–orbit coupling", "program": "dft", "known_error": "In our tests on 44 magnetic insulators of 3d metals, HSE06 missed the measured gap, mostly an edge of absorption, by 0.7 eV on average, and was usually too wide."}, "notes": ["Whether the gap is direct is judged in the zone of the magnetic cell, which is twice as large as the crystal's primitive cell and folds its bands.", "The remaining notes are on the crystal's structure and ground state.", "r²SCAN binds monovalent Cu in oxides too weakly against divalent Cu and the metal, by about 0.1 eV for each Cu atom in our test against measurement. So it makes Cu₂O unstable against CuO and Cu, though the real one is stable.", "r²SCAN can choose the wrong magnetic order, or give one to a crystal that really has none."], "caution": "Some of these results are doubtful; see the notes after them.", "values": {"band_gap_eV": 2.24, "gap_type": "indirect", "least_direct_gap_eV": 2.42}, "structure": {"cell": {"a": 5.668, "b": 5.689, "c": 9.463, "beta": 126.37}, "sites": [["Sr", "2a", 0, 0.2188, 0], ["La", "2a", 0.4913, 0.2915, 0.5004], ["Cu", "2a", 0.7487, 0.244, 0.2511], ["Ru", "2a", 0.2474, 0.2467, 0.7492], ["O", "2a", 0.0151, 0.4603, 0.784], ["O", "2a", 0.09, 0.0302, 0.2904], ["O", "2a", 0.4208, 0.4851, 0.213], ["O", "2a", 0.4812, 0.0464, 0.7088], ["O", "2a", 0.5621, 0.2667, 1.0015], ["O", "2a", 0.9136, 0.2346, 0.4982]], "relaxed_in": "r²SCAN", "starting_structure": "a calculated one from the Materials Project"}, "ground_state": {"method": "r²SCAN", "program": "dft", "energy_above_hull_meV_per_atom": 5, "band_gap_eV": 0.2, "magnetic_order": "antiferromagnetic"}, "notes_on_the_results": {"notes": ["HSE06 can hold up moments and open a false gap in a compound of a 4d or 5d metal that is really a metal, as many ruthenates and molybdates are.", "The remaining notes are on the crystal's structure and ground state.", "The ground state leaves out spin–orbit coupling, which is strong on Ru, and can change or remove the moments, and with them the order and any gap."]}, "run_times": {"this_property": ["HSE06 single point with band energies (40 atoms, 16 k-points, bands at 4 k-points, spin-polarised): 2.2 min on 32 vCPUs (AMD EPYC)."]}}